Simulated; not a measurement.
{"material": "amorphous SiO₂/largely crystalline HfO₂ with an oxide layer of Lu, at 3.6×10¹⁴ cations/cm²", "family": "thinner and thicker dipole layers between amorphous silica and largely crystalline hafnia", "design": {"dopant": "Lu", "codopant": null, "share": 50, "cations": 4}, "added_cations_1e14_per_cm2": {"Lu": 3.63}, "method": "Learned potentials made this structure. NEP89 quenched the two films, and PET-MAD relaxed them, and then, with every mass set to 25 u, melted the middle of the stack at 5000 K, held it at 3200 K for 4.5 ps, cooled it to 1400 K in 9 ps and then to 100 K, and relaxed it. r²SCAN at 500 eV (PAW, Γ point, dipole correction) then relaxed it for up to 12 steps, towards 0.12 eV/Å. Atoms tagged 0 stayed where the potentials put them, and those tagged 2 moved as one body. The undoped stacks' and crystalline oxides' values were calculated beforehand in the DFT code, with the same PAW files. A threshold shift is the vacuum step of a blank, which is the same stack with a layer of HfO₂, less this stack's. The blank's layer has as many cations as this one. What HSE06 adds to the blank is taken from a blank with eight. No cell was tested for whether bonds still join the silica to the hafnia.", "check_against_measurements": "At this dose the method failed its check. With La, Al and Y, mean shifts from the blank were 0.165 V off, where predicting no shift gives 0.166, though the three came out in the measured order. From the stack with no layer, which wasn't the check's zero, they were 0.05 V off. The measured values were interpolated or scaled from other doses, and the other elements and quantities are unchecked at this one. No measured shift was compared for Lu.", "limits": "There is no silicon channel, gate metal or fixed charge, and the layer was put at the interface by hand. The potentials have no explicit long-range electrostatics. PET-MAD's energies favour large dipoles more than r²SCAN's do, so it probably exaggerates differences between layers. The slab's free faces can set its gap. The melt's height is fixed by an assumed volume for each oxide, which the added thickness mostly repeats.", "note": "This is one small glass. Its step scatters from glass to glass by 0.6 to 1.2 V, depending on the layer, so only the mean of many is a prediction. A state's shares are as the DFT code divides it among the atoms, and another division would give other shares.", "zero_of_the_shifts": "The blank only adds HfO₂ to HfO₂, which should shift nothing, yet its vacuum step lies 0.21 ± 0.05 V from that of the stack with no layer, for an unknown cause. So the zero of these shifts is unsure by about that much, and those from the blank were mostly more negative than the measured ones. This layer's mean shift is negative from the blank and positive from the stack with no layer, so the calculation doesn't show which way it moves a threshold.", "threshold_shift_of_all_cells_V": {"mean": -0.047, "standard_error": 0.087, "cells": 128, "mean_from_the_stack_with_no_layer": 0.166}, "r2SCAN": {"vacuum_step_hafnia_less_silica_eV": -1.462, "slab_gap_eV": 4.075, "highest_filled_state_shares": {"Si": 0.03, "O": 0.93, "Hf": 0.0, "Lu": 0.03}, "lowest_empty_state_shares": {"Si": 0.0, "O": 0.41, "Hf": 0.59, "Lu": 0.0}, "threshold_shift_V": -0.345, "largest_force_left_eV_per_angstrom": 0.115, "dopants": {"Lu": {"effective_coordination_number": 4.5, "oxygen_bond_angstrom": 2.188, "share_of_its_oxygens_on_Si": 0.82, "share_of_its_oxygens_on_Hf": 0.41}}, "Si_O_Si_bridges": 41, "oxygens_on_one_Si": 14, "O_O_bonds": 0}, "structure_from_the_learned_potentials": {"cell_angstrom": [10.5, 10.5, 28.0], "elements": "Si O O Si O O Si O O O O O O O O O O O Si Si O Si O O O O Si Si O O Si O O Si Si O Si O Si Si O O O O Si Si O O O O O O O Si Si O O O Si Si Si O O Si O O O Si O O O Si O Hf Hf O Hf O O O Hf O O Hf O O O O O O Hf Hf Hf O O O O Hf O Hf Hf O O Hf Hf O O Hf O Hf Hf O Hf O Hf O Hf O O O O O Hf O O Hf O O O Hf O O O O O O O O O O O Hf O Hf O O O O Lu Lu O O Lu Lu", "tags": "1101100101110010011011110110010001000101000001111001001000110110100010101112221221122122211212112222111212211222211211112211221211212112212211121111111111", "positions_angstrom": [[5.357, 9.658, 11.096], [3.622, 6.824, 9.805], [6.627, 9.704, 5.552], [2.744, 2.273, 15.058], [7.749, 6.403, 12.428], [6.718, 4.893, 7.746], [4.509, 2.993, 8.459], [5.898, 2.888, 9.283], [7.6, 8.615, 7.843], [9.524, 2.16, 10.47], [5.117, 5.736, 11.654], [9.317, 0.579, 15.161], [5.556, 5.339, 5.408], [1.045, 4.351, 6.069], [4.128, 9.932, 10.065], [8.348, 3.036, 8.409], [1.243, 9.675, 5.683], [7.29, 4.708, 10.409], [1.217, 7.853, 12.014], [0.204, 8.68, 6.459], [2.586, 6.948, 12.05], [8.322, 1.892, 14.998], [8.918, 3.454, 15.102], [1.064, 8.774, 10.635], [4.457, 6.346, 7.528], [5.774, 0.266, 12.147], [4.05, 6.934, 11.352], [7.862, 9.688, 6.628], [9.864, 2.401, 6.372], [10.336, 6.905, 11.954], [4.021, 10.445, 8.568], [7.293, 3.114, 5.96], [2.915, 6.08, 5.435], [0.512, 2.238, 9.832], [3.371, 5.82, 8.591], [4.822, 3.277, 6.879], [7.117, 3.914, 8.989], [9.192, 9.876, 9.826], [1.555, 5.878, 6.325], [6.656, 5.222, 11.834], [3.652, 4.265, 9.008], [3.831, 10.454, 5.448], [1.917, 5.953, 7.906], [3.85, 1.557, 8.658], [6.113, 4.17, 6.407], [1.637, 1.781, 12.482], [6.677, 9.519, 10.144], [3.649, 0.856, 15.091], [4.915, 8.245, 11.758], [1.891, 1.73, 6.301], [5.171, 9.845, 7.587], [3.234, 1.471, 12.5], [8.015, 0.734, 7.117], [0.844, 2.901, 6.805], [8.826, 7.509, 11.79], [9.223, 9.119, 5.95], [2.683, 10.059, 7.733], [0.941, 3.118, 8.419], [0.336, 9.678, 9.499], [7.934, 8.85, 9.424], [2.395, 0.167, 6.246], [1.188, 8.654, 13.383], [8.776, 8.974, 12.518], [8.362, 2.306, 6.938], [0.897, 0.678, 9.42], [4.749, 7.971, 5.529], [0.517, 7.113, 6.067], [4.431, 6.442, 5.914], [8.36, 7.506, 10.215], [0.293, 8.938, 8.066], [1.457, 2.684, 11.096], [5.069, 9.499, 5.988], [7.623, 7.226, 18.592], [6.387, 2.025, 18.438], [9.095, 0.242, 17.279], [3.742, 9.075, 20.772], [4.859, 7.326, 21.061], [6.224, 0.324, 22.533], [2.652, 8.944, 16.864], [3.74, 5.58, 20.773], [4.857, 0.325, 21.058], [10.154, 2.077, 17.204], [5.142, 9.01, 16.938], [7.522, 9.069, 22.162], [3.742, 2.077, 20.771], [10.375, 7.378, 18.823], [8.992, 5.572, 20.773], [6.268, 2.069, 20.575], [8.666, 0.319, 22.584], [10.392, 3.872, 18.947], [9.072, 7.302, 17.102], [2.274, 9.074, 22.166], [1.257, 5.584, 18.466], [3.418, 3.827, 22.585], [10.416, 9.075, 16.785], [5.11, 5.628, 16.922], [8.666, 3.818, 22.583], [4.856, 3.828, 21.059], [8.671, 7.321, 22.59], [7.519, 2.069, 22.159], [3.902, 0.158, 17.083], [7.609, 1.812, 16.523], [2.252, 2.419, 16.614], [2.271, 2.076, 22.161], [3.805, 7.308, 17.366], [0.975, 3.826, 22.535], [8.993, 9.069, 20.772], [1.246, 9.057, 18.404], [7.797, 5.502, 16.655], [10.11, 7.321, 21.064], [10.106, 3.821, 21.06], [1.022, 9.064, 20.582], [7.522, 5.57, 22.162], [10.393, 0.206, 18.91], [6.524, 9.047, 18.45], [3.423, 7.328, 22.592], [1.23, 2.129, 18.461], [7.917, 9.069, 16.933], [7.516, 1.638, 13.631], [5.113, 0.238, 18.883], [6.27, 9.067, 20.578], [6.23, 7.321, 22.535], [3.845, 3.938, 17.124], [9.088, 7.227, 15.027], [6.225, 3.824, 22.533], [2.271, 5.576, 22.165], [2.405, 7.335, 18.817], [1.018, 2.069, 20.577], [7.624, 3.73, 18.522], [9.16, 3.859, 17.233], [6.269, 5.571, 20.577], [2.619, 5.674, 16.896], [1.019, 5.57, 20.579], [2.417, 3.825, 18.652], [7.622, 0.375, 18.69], [3.417, 0.327, 22.583], [8.991, 2.068, 20.769], [4.885, 2.053, 17.133], [0.98, 7.32, 22.54], [0.976, 0.326, 22.534], [2.381, 0.408, 18.426], [6.482, 5.529, 18.406], [5.122, 7.31, 18.928], [10.107, 0.32, 21.06], [0.328, 0.771, 12.522], [3.909, 3.417, 14.998], [10.318, 5.52, 17.011], [6.702, 4.278, 13.129], [10.002, 9.105, 14.411], [8.058, 5.362, 14.498], [5.122, 3.878, 18.88], [1.524, 2.467, 14.019], [5.072, 1.725, 13.435], [8.849, 0.763, 11.855]]}, "structure_after_r2SCAN": {"cell_angstrom": [10.5, 10.5, 28.0], "elements": "Si O O Si O O Si O O O O O O O O O O O Si Si O Si O O O O Si Si O O Si O O Si Si O Si O Si Si O O O O Si Si O O O O O O O Si Si O O O Si Si Si O O Si O O O Si O O O Si O Hf Hf O Hf O O O Hf O O Hf O O O O O O Hf Hf Hf O O O O Hf O Hf Hf O O Hf Hf O O Hf O Hf Hf O Hf O Hf O Hf O O O O O Hf O O Hf O O O Hf O O O O O O O O O O O Hf O Hf O O O O Lu Lu O O Lu Lu", "tags": "1101100101110010011011110110010001000101000001111001001000110110100010101112221221122122211212112222111212211222211211112211221211212112212211121111111111", "positions_angstrom": [[5.35, 9.59, 11.098], [3.654, 6.848, 9.777], [6.627, 9.704, 5.552], [2.886, 2.121, 14.798], [7.749, 6.366, 12.358], [6.718, 4.893, 7.746], [4.509, 2.993, 8.459], [5.893, 2.899, 9.302], [7.6, 8.615, 7.843], [9.556, 2.169, 10.442], [5.125, 5.693, 11.617], [9.448, 0.45, 14.904], [5.556, 5.339, 5.408], [1.045, 4.351, 6.069], [4.141, 9.91, 10.057], [8.348, 3.036, 8.409], [1.243, 9.675, 5.683], [7.326, 4.717, 10.38], [1.247, 7.737, 11.923], [0.204, 8.68, 6.459], [2.574, 6.78, 11.987], [8.495, 1.782, 14.79], [9.133, 3.312, 14.864], [1.077, 8.69, 10.572], [4.457, 6.346, 7.528], [5.803, 0.217, 12.106], [4.048, 6.884, 11.331], [7.862, 9.688, 6.628], [9.864, 2.401, 6.372], [10.363, 6.797, 11.891], [4.021, 10.445, 8.568], [7.293, 3.114, 5.96], [2.915, 6.08, 5.435], [0.534, 2.232, 9.797], [3.371, 5.82, 8.591], [4.822, 3.277, 6.879], [7.117, 3.914, 8.989], [9.196, 9.854, 9.809], [1.555, 5.878, 6.325], [6.657, 5.196, 11.782], [3.652, 4.265, 9.008], [3.831, 10.454, 5.448], [1.917, 5.953, 7.906], [3.85, 1.557, 8.658], [6.113, 4.17, 6.407], [1.745, 1.761, 12.329], [6.672, 9.354, 10.172], [3.76, 0.701, 14.839], [4.852, 8.21, 11.794], [1.891, 1.73, 6.301], [5.171, 9.845, 7.587], [3.362, 1.572, 12.356], [8.015, 0.734, 7.117], [0.844, 2.901, 6.805], [8.868, 7.423, 11.704], [9.223, 9.119, 5.95], [2.683, 10.059, 7.733], [0.941, 3.118, 8.419], [0.351, 9.659, 9.493], [7.953, 8.798, 9.416], [2.395, 0.167, 6.246], [1.3, 8.565, 13.271], [8.838, 8.883, 12.42], [8.362, 2.306, 6.938], [0.91, 0.659, 9.404], [4.749, 7.971, 5.529], [0.517, 7.113, 6.067], [4.431, 6.442, 5.914], [8.45, 7.432, 10.125], [0.293, 8.938, 8.066], [1.511, 2.721, 11.01], [5.069, 9.499, 5.988], [7.828, 7.059, 18.333], [6.583, 1.861, 18.153], [9.298, 0.085, 17.045], [3.962, 8.896, 20.479], [5.079, 7.147, 20.767], [6.444, 0.144, 22.24], [2.855, 8.766, 16.573], [3.96, 5.401, 20.479], [5.077, 0.146, 20.765], [10.362, 1.902, 16.936], [5.356, 8.839, 16.632], [7.743, 8.89, 21.868], [3.962, 1.898, 20.477], [10.599, 7.207, 18.546], [9.212, 5.393, 20.479], [6.488, 1.89, 20.281], [8.887, 0.14, 22.29], [10.62, 3.697, 18.664], [9.279, 7.124, 16.885], [2.494, 8.894, 21.872], [1.485, 5.409, 18.175], [3.638, 3.648, 22.291], [10.613, 8.921, 16.528], [5.326, 5.444, 16.625], [8.887, 3.639, 22.289], [5.077, 3.649, 20.765], [8.892, 7.142, 22.296], [7.739, 1.89, 21.866], [4.104, -0.024, 16.767], [7.81, 1.711, 16.306], [2.445, 2.308, 16.362], [2.492, 1.897, 21.867], [4.015, 7.132, 17.054], [1.196, 3.647, 22.241], [9.214, 8.89, 20.478], [1.475, 8.891, 18.115], [8.004, 5.324, 16.432], [10.331, 7.142, 20.771], [10.327, 3.642, 20.766], [1.243, 8.885, 20.288], [7.742, 5.391, 21.868], [10.616, 0.032, 18.632], [6.72, 8.882, 18.153], [3.643, 7.149, 22.298], [1.45, 1.962, 18.177], [8.131, 8.904, 16.664], [7.643, 1.59, 13.449], [5.321, 0.065, 18.58], [6.49, 8.888, 20.284], [6.45, 7.142, 22.241], [4.047, 3.768, 16.852], [9.27, 7.044, 14.816], [6.446, 3.645, 22.239], [2.491, 5.397, 21.871], [2.627, 7.16, 18.514], [1.238, 1.89, 20.283], [7.836, 3.564, 18.291], [9.368, 3.685, 17.006], [6.49, 5.392, 20.283], [2.828, 5.488, 16.612], [1.24, 5.391, 20.285], [2.646, 3.658, 18.399], [7.829, 0.21, 18.424], [3.638, 0.148, 22.29], [9.211, 1.889, 20.475], [5.1, 1.88, 16.821], [1.2, 7.141, 22.246], [1.196, 0.146, 22.241], [2.595, 0.241, 18.114], [6.679, 5.357, 18.13], [5.329, 7.135, 18.624], [10.328, 0.141, 20.766], [0.497, 0.683, 12.312], [4.075, 3.253, 14.716], [10.524, 5.347, 16.745], [6.723, 4.177, 13.022], [10.098, 8.951, 14.271], [8.258, 5.218, 14.306], [5.332, 3.698, 18.585], [1.584, 2.375, 13.877], [5.254, 1.874, 13.223], [8.969, 0.692, 11.778]]}, "run_times": ["melt and quench of 2 cells with the learned potential PET-MAD, 64 runs (154 atoms): 1,735 to 4,875 s each on 4 vCPUs (AMD EPYC, Intel Xeon).", "r²SCAN relaxation, 128 runs (154 atoms): 93 to 988 s each on 16 vCPUs (AMD EPYC, Intel Xeon).", "HSE06 single point, 4 runs (154 atoms): 385 to 633 s each on 16 vCPUs (AMD EPYC, Intel Xeon)."]}